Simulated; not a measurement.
{"series": "Ions by the loss of NMe2 from SiCl₄₋ₙ(NMe2)ₙ, in the gas", "what_changes": "the number of Cl ligands that NMe2 replaces, n", "about": "These values are gathered from the members' own records, and the series may have further members that aren't given here. A pair of members is compared in the methods that have both. The methods disagree on it if two put it in opposite orders, each by more than any stated margin, and it's otherwise too close to tell if one is within that margin. Signs are counted likewise. A percentage is null where the mean size is within the margin. Agreement between methods doesn't show that they're right.", "quantities": [{"quantity": "the threshold at 0 K of dissociative attachment, with the electron on what is lost, in eV", "methods_and_checks": ["A threshold is the least energy that an electron has to bring for the parts at rest, with no barrier or resonance calculated, and a negative one means that the step gives out energy. Single points in PySCF, in a triple-zeta basis with diffuse functions (quadruple zeta for CCSD(T)), on ωB97X-D3(BJ) structures, with a shared spin–orbit shift and, unless the value is vertical, zero-point energy. A member may never have been made. Each ion has the lowest form that any start reached. Other isomers weren't searched for, and may lie lower. Thresholds of attachment aren't checked against measurements."], "members": [{"member": "e⁻ + SiCl3(NMe2) → SiCl3 + NMe2⁻", "ωB97M-V": 3.75, "PBE0-D3(BJ)": 3.54, "r²SCAN-D4": 3.37, "B2GP-PLYP-D3(BJ)": 3.7, "CCSD(T)": 3.74}, {"member": "e⁻ + SiCl2(NMe2)2 → SiCl2(NMe2) + NMe2⁻", "ωB97M-V": 3.77, "PBE0-D3(BJ)": 3.56, "r²SCAN-D4": 3.39, "B2GP-PLYP-D3(BJ)": 3.71, "CCSD(T)": 3.76}, {"member": "e⁻ + SiCl(NMe2)3 → SiCl(NMe2)2 + NMe2⁻", "ωB97M-V": 3.82, "PBE0-D3(BJ)": 3.58, "r²SCAN-D4": 3.4, "B2GP-PLYP-D3(BJ)": 3.73}, {"member": "e⁻ + Si(NMe2)4 → Si(NMe2)3 + NMe2⁻", "ωB97M-V": 3.85, "PBE0-D3(BJ)": 3.59, "r²SCAN-D4": 3.4, "B2GP-PLYP-D3(BJ)": 3.74}], "agreement": {"margin": 0.05, "all methods": {"on_each_member's_sign": {"agree": 4, "disagree": 0}, "on_each_pair's_order": {"agree": 0, "disagree": 0, "too_close_to_tell": 6}}, "PBE0-D3(BJ) against ωB97M-V": {"on_each_member's_sign": {"agree": 4, "disagree": 0}, "on_each_pair's_order": {"agree": 0, "disagree": 0, "too_close_to_tell": 6}, "mean_difference": -0.23, "mean_absolute_difference_as_percent_of_the_mean_size": 6.1, "mean_absolute_difference_in_changes_between_members_as_percent_of_their_mean_size": 51.4}, "r²SCAN-D4 against ωB97M-V": {"on_each_member's_sign": {"agree": 4, "disagree": 0}, "on_each_pair's_order": {"agree": 0, "disagree": 0, "too_close_to_tell": 6}, "mean_difference": -0.407, "mean_absolute_difference_as_percent_of_the_mean_size": 10.7, "mean_absolute_difference_in_changes_between_members_as_percent_of_their_mean_size": 71.4}, "B2GP-PLYP-D3(BJ) against ωB97M-V": {"on_each_member's_sign": {"agree": 4, "disagree": 0}, "on_each_pair's_order": {"agree": 0, "disagree": 0, "too_close_to_tell": 6}, "mean_difference": -0.0775, "mean_absolute_difference_as_percent_of_the_mean_size": 2.0, "mean_absolute_difference_in_changes_between_members_as_percent_of_their_mean_size": 60.0}, "CCSD(T) against ωB97M-V": {"on_each_member's_sign": {"agree": 2, "disagree": 0}, "on_each_pair's_order": {"agree": 0, "disagree": 0, "too_close_to_tell": 1}, "mean_difference": -0.01, "mean_absolute_difference_as_percent_of_the_mean_size": 0.3, "mean_absolute_difference_in_changes_between_members_as_percent_of_their_mean_size": null}}}, {"quantity": "the threshold at 0 K of dissociative ionisation, in eV", "methods_and_checks": ["A threshold is the least energy that an electron has to bring for the parts at rest, with no barrier or resonance calculated, and a negative one means that the step gives out energy. Single points in PySCF, in a triple-zeta basis with diffuse functions (quadruple zeta for CCSD(T)), on ωB97X-D3(BJ) structures, with a shared spin–orbit shift and, unless the value is vertical, zero-point energy. A member may never have been made. Each ion has the lowest form that any start reached. Other isomers weren't searched for, and may lie lower. The check that follows covers only the members that are marked as within it. On 16 measured thresholds of dissociative ionisation (of halomethanes, three hydrides and three carbonyls), ωB97M-V is off by a mean of 0.25 eV (2.1%), which passes the limit of 3% that was set beforehand, as do its trends."], "members": [{"member": "e⁻ + SiCl3(NMe2) → SiCl3⁺ + NMe2 + 2 e⁻", "ωB97M-V": 11.97, "PBE0-D3(BJ)": 11.89, "r²SCAN-D4": 11.75, "B2GP-PLYP-D3(BJ)": 11.99, "CCSD(T)": 12.08}, {"member": "e⁻ + SiCl2(NMe2)2 → SiCl2(NMe2)⁺ + NMe2 + 2 e⁻", "ωB97M-V": 10.8, "PBE0-D3(BJ)": 10.69, "r²SCAN-D4": 10.54, "B2GP-PLYP-D3(BJ)": 10.76, "CCSD(T)": 10.87}, {"member": "e⁻ + SiCl(NMe2)3 → SiCl(NMe2)2⁺ + NMe2 + 2 e⁻", "ωB97M-V": 9.96, "PBE0-D3(BJ)": 9.84, "r²SCAN-D4": 9.7, "B2GP-PLYP-D3(BJ)": 9.9}, {"member": "e⁻ + Si(NMe2)4 → Si(NMe2)3⁺ + NMe2 + 2 e⁻", "ωB97M-V": 9.09, "PBE0-D3(BJ)": 8.97, "r²SCAN-D4": 8.82, "B2GP-PLYP-D3(BJ)": 9.0}], "agreement": {"margin": 0.05, "all methods": {"on_each_member's_sign": {"agree": 4, "disagree": 0}, "on_each_pair's_order": {"agree": 6, "disagree": 0}}, "PBE0-D3(BJ) against ωB97M-V": {"on_each_member's_sign": {"agree": 4, "disagree": 0}, "on_each_pair's_order": {"agree": 6, "disagree": 0}, "mean_difference": -0.108, "mean_absolute_difference_as_percent_of_the_mean_size": 1.0, "mean_absolute_difference_in_changes_between_members_as_percent_of_their_mean_size": 1.4}, "r²SCAN-D4 against ωB97M-V": {"on_each_member's_sign": {"agree": 4, "disagree": 0}, "on_each_pair's_order": {"agree": 6, "disagree": 0}, "mean_difference": -0.253, "mean_absolute_difference_as_percent_of_the_mean_size": 2.4, "mean_absolute_difference_in_changes_between_members_as_percent_of_their_mean_size": 1.6}, "B2GP-PLYP-D3(BJ) against ωB97M-V": {"on_each_member's_sign": {"agree": 4, "disagree": 0}, "on_each_pair's_order": {"agree": 6, "disagree": 0}, "mean_difference": -0.0425, "mean_absolute_difference_as_percent_of_the_mean_size": 0.5, "mean_absolute_difference_in_changes_between_members_as_percent_of_their_mean_size": 3.7}, "CCSD(T) against ωB97M-V": {"on_each_member's_sign": {"agree": 2, "disagree": 0}, "on_each_pair's_order": {"agree": 1, "disagree": 0}, "mean_difference": 0.09, "mean_absolute_difference_as_percent_of_the_mean_size": 0.8, "mean_absolute_difference_in_changes_between_members_as_percent_of_their_mean_size": 3.4}}}, {"quantity": "the threshold at 0 K of dissociative attachment, with the electron on what remains, in eV", "methods_and_checks": ["A threshold is the least energy that an electron has to bring for the parts at rest, with no barrier or resonance calculated, and a negative one means that the step gives out energy. Single points in PySCF, in a triple-zeta basis with diffuse functions (quadruple zeta for CCSD(T)), on ωB97X-D3(BJ) structures, with a shared spin–orbit shift and, unless the value is vertical, zero-point energy. A member may never have been made. Each ion has the lowest form that any start reached. Other isomers weren't searched for, and may lie lower. Thresholds of attachment aren't checked against measurements."], "members": [{"member": "e⁻ + SiCl3(NMe2) → SiCl3⁻ + NMe2", "ωB97M-V": 1.19, "PBE0-D3(BJ)": 1.15, "r²SCAN-D4": 1.08, "B2GP-PLYP-D3(BJ)": 1.31, "CCSD(T)": 1.34}, {"member": "e⁻ + SiCl2(NMe2)2 → SiCl2(NMe2)⁻ + NMe2", "ωB97M-V": 1.85, "PBE0-D3(BJ)": 1.82, "r²SCAN-D4": 1.73, "B2GP-PLYP-D3(BJ)": 1.97, "CCSD(T)": 1.98}, {"member": "e⁻ + SiCl(NMe2)3 → SiCl(NMe2)2⁻ + NMe2", "ωB97M-V": 2.55, "PBE0-D3(BJ)": 2.49, "r²SCAN-D4": 2.36, "B2GP-PLYP-D3(BJ)": 2.65}, {"member": "e⁻ + Si(NMe2)4 → Si(NMe2)3⁻ + NMe2", "ωB97M-V": 3.18, "PBE0-D3(BJ)": 3.09, "r²SCAN-D4": 2.94, "B2GP-PLYP-D3(BJ)": 3.27}], "agreement": {"margin": 0.05, "all methods": {"on_each_member's_sign": {"agree": 4, "disagree": 0}, "on_each_pair's_order": {"agree": 6, "disagree": 0}}, "PBE0-D3(BJ) against ωB97M-V": {"on_each_member's_sign": {"agree": 4, "disagree": 0}, "on_each_pair's_order": {"agree": 6, "disagree": 0}, "mean_difference": -0.055, "mean_absolute_difference_as_percent_of_the_mean_size": 2.5, "mean_absolute_difference_in_changes_between_members_as_percent_of_their_mean_size": 3.0}, "r²SCAN-D4 against ωB97M-V": {"on_each_member's_sign": {"agree": 4, "disagree": 0}, "on_each_pair's_order": {"agree": 6, "disagree": 0}, "mean_difference": -0.165, "mean_absolute_difference_as_percent_of_the_mean_size": 7.5, "mean_absolute_difference_in_changes_between_members_as_percent_of_their_mean_size": 6.9}, "B2GP-PLYP-D3(BJ) against ωB97M-V": {"on_each_member's_sign": {"agree": 4, "disagree": 0}, "on_each_pair's_order": {"agree": 6, "disagree": 0}, "mean_difference": 0.107, "mean_absolute_difference_as_percent_of_the_mean_size": 4.9, "mean_absolute_difference_in_changes_between_members_as_percent_of_their_mean_size": 1.6}, "CCSD(T) against ωB97M-V": {"on_each_member's_sign": {"agree": 2, "disagree": 0}, "on_each_pair's_order": {"agree": 1, "disagree": 0}, "mean_difference": 0.14, "mean_absolute_difference_as_percent_of_the_mean_size": 9.2, "mean_absolute_difference_in_changes_between_members_as_percent_of_their_mean_size": 3.0}}}]}